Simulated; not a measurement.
{"formula": "TlAcI", "space_group": "R-3m", "property": "refractive index and optical absorption", "method": {"name": "r²SCAN+rVV10 by independent particles, moved to HSE06's gap, without excitons, local fields, phonons or spin–orbit coupling", "program": "dft", "known_error": "In our tests on 54 crystals with direct gaps over 1.2 eV, it missed the refractive index measured below the gap by 3% on average, while Abbe numbers were about a quarter too high, and absorption near the edge was often only half the measured."}, "notes": ["Local fields would lower the index and the absorption most for light polarised perpendicular to its layers. In our tests on four layered semiconductors, that index less the one within the layers was 0.2 to 0.6 too high, so a large birefringence may be half the real one, and a small one many times too small or of the wrong sign. If p, d or f levels of Tl and I form a band edge, spin–orbit coupling mixes them, which can brighten a weak or forbidden transition, though not one that parity forbids, and can shrink the spread between polarisations.", "The onsets share the error of HSE06's gap. In our tests on ten halides of Tl or Pb, HSE06 without spin–orbit coupling missed the measured gap by 0.3 eV on average, either way.", "In our tests on five halides of Tl or Pb, HSE06's gap with the coupling was 0.4 to 1.0 eV narrower than the measured one.", "Coordinates of k are in the reciprocal axes of the conventional cell.", "The remaining notes are on the crystal's structure and ground state.", "Without spin–orbit coupling, the gap in r²SCAN+rVV10 of a halide of Tl or Pb is typically about 10% too narrow.", "With spin–orbit coupling a gap in r²SCAN+rVV10 is usually too narrow, so it needn't be nearer the real one than the gap without."], "caution": "Some of these results are doubtful; see the notes after them.", "structure": {"cell": {"a": 4.817, "c": 35.47}, "sites": [["Tl", "6c", 0, 0, 0.1515], ["Ac", "6c", 0, 0, 0.4357], ["I", "6c", 0, 0, 0.2877]], "relaxed_in": "r²SCAN+rVV10", "starting_structure": "a calculated one from the Alexandria database"}, "values": {"refractive_index_at_long_wavelengths": 3.52, "electronic_permittivity": 12.4, "refractive_index_at_589_nm": 3.45, "refractive_index_at_589_nm_by_polarisation": {"across c": 3.5, "along c": 3.74}, "birefringence_at_long_wavelengths": 0.477, "birefringence_at_589_nm": 0.243, "abbe_number": null, "onset_of_direct_absorption_at_1_per_μm_eV": 1.14, "onset_above_band_gap_eV": 0.52, "onset_of_direct_absorption_at_10_per_μm_eV": 1.57, "direct_absorption_at_589_nm_per_μm": 61, "efficiency_of_an_ideal_solar_cell_0.5_μm_thick_by_direct_absorption_percent": 14.0}, "ground_state": {"method": "r²SCAN+rVV10", "program": "dft", "energy_above_hull_meV_per_atom": 0, "magnetic_order": "none"}, "notes_on_the_results": {"notes": ["Every transition is moved up by 0.21 eV, which makes the least direct gap 0.78 eV, as in HSE06. The band gap in HSE06 is 0.62 eV, and without phonons nothing is absorbed between the two.", "The transition across r²SCAN+rVV10's least direct gap, at the zone-boundary point k = (0, 0, 1.5), is weak: its Kane energy 2|p|²/m is 0.16 eV, as a mean over polarisations (0.00 across c and 0.47 along c). The first transition at that point whose mean Kane energy is 1 eV or more lies 0.36 eV higher.", "Direct absorption that is under 1 per μm, but can still matter in a thick piece, begins at the least direct gap of 0.78 eV.", "Some polarisation reaches 1 per μm at 1.14 eV, and at 1.24 eV all of them do, a spread of 0.10 eV. By axis, it is first reached at 1.14 eV across c and 1.24 eV along c.", "Up to 8 eV, the mean ε₂, smoothed by 0.1 eV, has peaks of 20 at 2.0 eV and 6.2 at 5.1 eV.", "Light of 589 nm lies above the direct gap, so the index there is the real part of a complex one, which we haven't tested and which can change fast with the wavelength. The mean index doesn't rise from 656 nm to 486, where it is 4.63 and 2.97, so it has no Abbe number.", "Sunlight (AM1.5G) offers 61.5 mA/cm² above the band gap of 0.62 eV, of which a film 500 nm thick on a mirror, with no reflection at its front, absorbs 44.6 by direct transitions. With only the radiative loss of a perfect absorber with that gap, a film's efficiency would be 14.0%.", "Where absorption is strong near so narrow a direct gap, a small error in that gap changes the index greatly, even at long wavelengths. So the index, the permittivity and any birefringence may be far off.", "Spin–orbit coupling, which is left out, narrows the least direct gap by 0.20 eV, and may move the onsets by as much. A solar cell's efficiency could be far from this one."]}, "run_times": {"this_property": ["HSE06 single point with band energies (6 atoms, 100 k-points, bands at 2 k-points): 22 s on 32 vCPUs (AMD EPYC).", "r²SCAN+rVV10 single point with independent-particle optics, 2 runs (6 atoms, 169 k-points): 26 s (1 k-point for the optics, 36 empty bands) and 18 min (65 empty bands, k·p interpolation between the k-points) on 4 vCPUs (AMD EPYC).", "Together these used 85 vCPU-minutes."]}}